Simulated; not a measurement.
{"formula": "Mg8Rh2Pd", "space_group": "C2/m", "property": "plasma frequency and Fermi velocity", "method": {"name": "r²SCAN", "program": "The DFT code and BoltzTraP2 26.3.1", "known_error": "In our tests on 28 metals, its plasma frequencies missed the measured ones by 13% in the median and were mostly too high, most of all in the magnets Fe and FeSn, at 1.7 and 2.6 times the measured."}, "notes": ["BoltzTraP2 interpolated the bands from 2240 irreducible k-points. The sums over the Fermi surface are at 300 K, without spin–orbit coupling. The plasma frequency is Drude's, unscreened. All electrons are taken to have one mean free path λ, which isn't calculated. Correlations that make electrons heavier are left out."], "values": {"plasma_frequency_eV": 4.9, "rms_fermi_velocity_1e5_m_per_s": 7.07, "resistivity_times_mean_free_path_1e-16_ohm_m2": 14.9, "lowest_plasma_frequency_eV": 4.62, "highest_plasma_frequency_eV": 5.07, "resistivity_times_mean_free_path_along_best_axis_1e-16_ohm_m2": 14.0, "resistivity_times_mean_free_path_along_worst_axis_1e-16_ohm_m2": 16.6}, "structure": {"cell": {"a": 13.941, "b": 4.493, "c": 6.922, "beta": 116.86}, "sites": [["Mg", "4i", 0.1179, 0, 0.4491], ["Mg", "4i", 0.1755, 0, 0.9174], ["Mg", "4i", 0.3474, 0, 0.7876], ["Mg", "4i", 0.4621, 0, 0.2724], ["Rh", "4i", 0.2883, 0, 0.3495], ["Pd", "2a", 0, 0, 0]], "relaxed_in": "r²SCAN", "starting_structure": "a calculated one from the Alexandria database"}, "ground_state": {"method": "r²SCAN", "program": "dft", "energy_above_hull_meV_per_atom": 24, "magnetic_order": "none"}, "notes_on_the_results": {"notes": ["The plasma frequency is 5.07 eV at 18° from the normal to the bc plane, 5.01 along b and 4.62 at 18° from c, with a root mean square of 4.90. On their own k-mesh, these sums have 0.32 states per eV and atom at the Fermi level.", "The resistivity times λ is 14.0 × 10⁻¹⁶ Ω m² at 13° from the normal to the bc plane, 14.5 along b and 16.6 at 13° from c, with a harmonic mean of 14.9."]}, "run_times": {"this_property": ["r²SCAN single point with band energies, 8 runs (11 atoms, 240 k-points): from 11 s (bands at 112 k-points) to 24 s (bands at 1,120 k-points) on 16 vCPUs (AMD EPYC), summing to 2.4 min.", "BoltzTraP2, band interpolation and Boltzmann transport, 4 runs (11 atoms, 6 bands): from 7 s (112 irreducible k-points) to 34 s (2,240 irreducible k-points) on 4 vCPUs (AMD EPYC), summing to 64 s.", "Together these used 43 vCPU-minutes."]}}